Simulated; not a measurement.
{"material": "amorphous La₆₁Al₂₉Ba₁₀ oxide", "nominal_atomic_percent": {"Al": 11.84, "Ba": 4.08, "La": 24.9, "O": 59.18}, "how_its_cells_were_made": "The learned potential PET-MAD-S 1.6 cooled 6 melts of about 99 atoms (starting temperature 3600 to 4400 K) at 80 to 97 K/ps, with its pressure corrected to DFT's, to 45% of their starting temperature, and then to 300 K in a few ps. VASP, in r²SCAN+rVV10 without spin, then relaxed each glass's atoms and volume at 0 K. Springs kept the hot anions from pairing. So fast a quench leaves more disorder than a real glass has, and the composition may really crystallise or unmix.", "cells": 6, "density": {"method": "The volume that VASP's r²SCAN+rVV10 gave after the learned potential's quench.", "known_error": "It was 4% from the measured density (root mean square) in 45 oxide glasses and dense films.", "g_per_cm3": 5.44}, "thermal_conductivity": {"method": "Calculated by the harmonic theory of Allen and Feldman, in r²SCAN+rVV10 without spin, by our plane-wave PAW DFT code. That relaxed each cell's atoms again at its volume, to 0.003 eV/Å, and found its force constants by perturbation theory, at 500 eV and Γ. They were interpolated to 4×4×4 wavevectors, with the long-ranged forces of the Born charges. A mode's diffusivity sums its couplings to the others by the heat flux, and we gave that sum's delta function a Gaussian's standard deviation of 0.87 to 0.93 meV, which is four spacings of the lower half of the modes. The modes have Bose–Einstein statistics, and the structure is frozen at every temperature. Anharmonicity, the long free paths of sound waves, any electrons' heat and a film's interfaces are left out.", "known_error": "It usually reads low, and it failed its check on films. For about 55 bulk oxide glasses at room temperature, it gave a median 0.8 of the measured value, and 0.65 to 1.1 for eight in ten. About a quarter of those were measured as diffusivities, which we multiplied by our own heat capacities. For 19 oxide and nitride films the median was 0.8 too, but that range was 0.5 to 1.6, and it predicted the changes between one laboratory's films no better than assuming none. In–Zn and In–Ga–Zn oxides read 0.45 to 0.75, and no oxide of Hf or Zr could be checked. Other temperatures are nearly unchecked, and the cold values can be much lower still, as Si₃N₄'s was at 100 K.", "numerical_tests": "In tests on three to fourteen oxide cells each, other k-points, a higher cutoff or HSE06 moved the value at 300 K by under 2%. Twice the atoms moved Al₂O₃'s by 2%, and SiO₂'s by −1 ± 8%. VASP's force constants, with our own sum, agreed within 3% in two cells.", "cautions": ["Some of these results are doubtful; see the notes after them."], "at_300_k_w_per_m_k": 0.692, "its_standard_error_over_the_cells": 0.01, "by_cell_at_300_k_w_per_m_k": {"1": 0.656, "2": 0.662, "3": 0.716, "4": 0.687, "5": 0.682, "6": 0.749}, "thermal_diffusivity_at_300_k_mm2_per_s": 0.338, "by_temperature_w_per_m_k": {"100 K": 0.395, "150 K": 0.519, "200 K": 0.601, "250 K": 0.655, "300 K": 0.692, "400 K": 0.736, "500 K": 0.759, "600 K": 0.773}, "notes_on_the_results": {"cautions": ["In cells 3, 4, 5 and 6, some interpolated modes away from Γ are imaginary, and are left out.", "In cell 6, halving or doubling the Gaussian changes the value at 100 K by 14%."]}}, "minimum_thermal_conductivity": {"method": "Cahill and Pohl's formula, for comparison, with the speeds of sound from Voigt's averages of VASP's r²SCAN+rVV10 elastic constants. For those a learned potential proposed how the ions follow a strain.", "known_error": "For about 75 oxides and nitrides, the value at 300 K was a median 1.0 times the measured one, and 0.7 to 1.6 for eight in ten. Such cells' Young's moduli average about a fifth under the measured ones, so the speeds are probably a tenth low.", "longitudinal_and_transverse_speeds_km_per_s": [4.59, 2.33], "at_300_k_w_per_m_k": 0.74, "at_high_temperature_w_per_m_k": 0.81}, "thermodynamics": {"method": "Our harmonic sums over the same r²SCAN+rVV10 modes of our DFT code, at constant volume.", "known_error": "They weren't checked against measurements. They leave out anharmonicity, expansion, the glass transition and the configurational entropy.", "heat_capacity_j_per_g_k": {"100 K": 0.185, "150 K": 0.259, "200 K": 0.312, "250 K": 0.349, "300 K": 0.376, "400 K": 0.41, "500 K": 0.429, "600 K": 0.441}, "vibrational_entropy_at_300_k_j_per_k_and_mole_of_atoms": 23.8, "zero_point_energy_mev_per_atom": 59.5}, "vibrations": {"method": "Our sums over the same harmonic r²SCAN+rVV10 modes and Allen–Feldman diffusivities of our DFT code, with the cells pooled. A participation ratio is 1 where all atoms share a mode's energy equally.", "known_error": "They weren't checked against measurements. In four cells of various glasses, VASP's wavenumbers agreed within about 5 cm⁻¹ (root mean square). So small a cell describes the lowest band poorly, and overstates a localised mode's participation ratio.", "columns": ["per cent of the modes", "their mean diffusivity in mm²/s", "per cent of the conductivity at 300 K", "their mean participation ratio at Γ", "per cent of the infrared intensity at Γ, by the Born charges of every cell"], "by_wavenumber_per_cm": {"0 to 50": [3.2, 0.768, 9.1, 0.2, 0.4], "50 to 100": [11.3, 0.459, 19.0, 0.23, 1.7], "100 to 150": [11.6, 0.378, 15.8, 0.3, 4.6], "150 to 200": [10.2, 0.285, 10.2, 0.38, 9.6], "200 to 250": [9.7, 0.256, 8.3, 0.4, 15.1], "250 to 300": [9.1, 0.297, 8.7, 0.36, 12.3], "300 to 350": [8.2, 0.326, 8.1, 0.34, 10.9], "350 to 400": [6.7, 0.356, 6.8, 0.36, 8.8], "400 to 450": [5.9, 0.346, 5.4, 0.39, 5.8], "450 to 500": [4.3, 0.351, 3.7, 0.35, 2.6], "500 to 550": [3.9, 0.25, 2.2, 0.24, 2.2], "550 to 600": [1.7, 0.074, 0.3, 0.13, 1.0], "600 to 650": [1.5, 0.052, 0.1, 0.1, 1.8], "650 to 700": [3.1, 0.086, 0.4, 0.1, 5.3], "700 to 750": [4.0, 0.144, 0.8, 0.13, 8.4], "750 to 800": [3.1, 0.159, 0.6, 0.12, 5.5], "800 to 850": [1.8, 0.127, 0.3, 0.07, 2.5], "850 to 900": [0.6, 0.066, 0.0, 0.04, 1.2], "900 to 950": [0.1, 0.032, 0.0, 0.02, 0.2]}}, "dielectric_response": {"method": "Perturbation theory in r²SCAN+rVV10 by our DFT code, on a shifted 2×2×2 mesh, with the ions' part from the harmonic modes at Γ. One soft mode can dominate that part in a cell, so these are medians over every cell.", "known_error": "These weren't themselves checked against measurements. In 356 oxide cells both constants were a median 2% above those of a method in VASP, whose static constant erred by about 25% against measured oxides. That one was 1.6 to 1.8 times too high for five of nine films with much La or Zr, and only 0.4 to 0.6 of the four highest measured constants, those of Nb₂O₅, SrTa₂O₆, LaLuO₃ and a bismuth borate.", "electronic_dielectric_constant": 3.75, "static_dielectric_constant": 21.1, "mean_born_charges_e": {"Al": 2.58, "Ba": 2.71, "La": 3.95, "O": -2.38}}, "run_times": ["r²SCAN+rVV10 relaxation, perturbation theory with a field and Allen–Feldman sums in our DFT code, 6 runs (98 to 103 atoms): 483 to 687 s each on 16 vCPUs (AMD EPYC)."]}